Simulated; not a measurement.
{"formula": "C22H30MnN12O8", "space_group": "P-1", "property": "effective masses", "method": {"name": "r²SCAN+rVV10 without spin–orbit coupling or phonons, as the bare bands' conductivity masses, averaged over each edge's carriers at 300 K", "program": "The DFT code and BoltzTraP2 26.3.1"}, "notes": ["A carrier's mass is the harmonic mean over directions.", "The distance to the next band is the least at one k-point, among the states within 0.1 eV of the edge.", "A density-of-states mass is that of one band with both spins which would hold as many carriers.", "The moments are held in their order, which a real crystal may have lost at 300 K. Another order, even of nearly the same energy, can halve or double a heavy mass.", "Values are capped at 50 mₑ. A heavier mass is only rough, and the interpolation's noise can make it far too light.", "Coordinates of k are in the reciprocal axes of the conventional cell.", "The remaining notes are on the crystal's structure and ground state.", "Without a U, the gap in r²SCAN+rVV10 of a compound with moments on an open d shell can be several times too narrow.", "r²SCAN+rVV10 can choose the wrong magnetic order, or give one to a crystal that really has none."], "caution": "Some of these results are doubtful; see the notes after them.", "values": {"electron_mass_mₑ": 25, "electron_masses_by_direction_mₑ": {"at 19° from the normal to the bc plane": 14, "at 12° from b": 29, "at 19° from c": "over 50"}, "electron_density_of_states_mass_mₑ": 11, "effective_density_of_conduction_states_at_300_K_per_cm3": 8.6e+20, "conduction_bottom_at": "zone-boundary point k = (0.5, 0, 0)", "distance_to_the_next_conduction_band_of_its_spin_eV": 0.0, "distance_to_the_conduction_bottom_of_the_other_spin_eV": 0.01, "hole_mass_mₑ": "over 50", "hole_masses_by_direction_mₑ": {"along b": 24, "at 5° from the normal to the bc plane": "over 50", "at 3° from the normal to the ab plane": "over 50"}, "hole_density_of_states_mass_mₑ": 11, "effective_density_of_valence_states_at_300_K_per_cm3": 8.6e+20, "valence_top_at": "zone-boundary point k = (0.5, 0, 0)", "distance_to_the_next_valence_band_of_its_spin_eV": 0.36, "distance_to_the_valence_top_of_the_other_spin_eV": 1.72}, "structure": {"cell": {"a": 8.341, "b": 8.873, "c": 9.618, "alpha": 83.92, "beta": 85.41, "gamma": 68.37}, "sites": [["Mn", "1a", 0, 0, 0], ["C", "2i", 0.0587, 0.3573, 0.6355], ["C", "2i", 0.1435, 0.628, 0.9563], ["C", "2i", 0.1903, 0.1997, 0.4332], ["C", "2i", 0.2304, 0.4618, 0.9793], ["C", "2i", 0.287, 0.6805, 0.1287], ["C", "2i", 0.3352, 0.735, 0.4911], ["C", "2i", 0.3508, 0.4049, 0.0824], ["C", "2i", 0.3573, 0.3133, 0.5702], ["C", "2i", 0.3485, 0.1294, 0.3549], ["C", "2i", 0.3797, 0.5161, 0.1587], ["C", "2i", 0.5027, 0.8478, 0.6157], ["O", "2i", 0.031, 0.9898, 0.7709], ["O", "2i", 0.0514, 0.1872, 0.414], ["O", "2i", 0.2162, 0.0774, 0.0069], ["O", "2i", 0.3555, 0.3937, 0.666], ["N", "2i", 0.1701, 0.7362, 0.0297], ["N", "2i", 0.207, 0.2888, 0.5393], ["N", "2i", 0.3747, 0.9287, 0.7029], ["N", "2i", 0.3894, 0.0328, 0.2474], ["N", "2i", 0.4457, 1, 0.7851], ["N", "2i", 0.4965, 0.7555, 0.5135], ["H", "2i", 0.0137, 0.0681, 0.2879], ["H", "2i", 0.0539, 0.6487, 0.4094], ["H", "2i", 0.0425, 0.4821, 0.6501], ["H", "2i", 0.0485, 0.6778, 0.8766], ["H", "2i", 0.0796, 0.2856, 0.7365], ["H", "2i", 0.1532, 0.9647, 0.738], ["H", "2i", 0.2067, 0.379, 0.9162], ["H", "2i", 0.2422, 0.8476, 0.4443], ["H", "2i", 0.2749, 0.053, 0.0964], ["H", "2i", 0.308, 0.0569, 0.9313], ["H", "2i", 0.3073, 0.7717, 0.1845], ["H", "2i", 0.2814, 0.7011, 0.591], ["H", "2i", 0.3635, 0.6387, 0.4218], ["H", "2i", 0.4243, 0.2759, 0.0997], ["H", "2i", 0.4768, 0.4788, 0.2365]], "relaxed_in": "r²SCAN+rVV10", "starting_structure": "a measured one from the Crystallography Open Database"}, "ground_state": {"method": "r²SCAN+rVV10", "program": "dft", "energy_above_hull_meV_per_atom": 190, "magnetic_order": "ferromagnetic", "kind_of_order_is_decided_in_this_method": false}, "notes_on_the_results": {"notes": ["Electrons, whose edge lies at the zone-boundary point k = (0.5, 0, 0): 14.3 mₑ at 19° from the normal to the bc plane, 28.9 at 12° from b and 59 at 19° from c, with a harmonic mean of 24.7. Their density-of-states mass, that of one band with both spins which would hold as many carriers as all their valleys do, is 10.6 mₑ. At the edge's own wavevector, the next band of its spin lies 0.08 eV higher. Among the states within 0.1 eV of the edge, that vertical distance falls to zero. The other spin's edge lies about 0.01 eV higher.", "Holes, whose edge lies at the zone-boundary point k = (0.5, 0, 0): 24.2 mₑ along b, 2100 at 5° from the normal to the bc plane and 10000 at 3° from the normal to the ab plane, with a harmonic mean of 72. Their density-of-states mass, that of one band with both spins which would hold as many carriers as all their valleys do, is 10.6 mₑ. At the edge's own wavevector, the next band of its spin lies 0.40 eV lower. Among the states within 0.1 eV of the edge, that vertical distance falls to about 0.36 eV. The other spin's edge lies about 1.72 eV lower.", "The gap of these bands, 1.84 eV, is well under HSE06's, 3.56, so their edges may be other states than the real ones, or have other shapes.", "The remaining notes are on the crystal's structure and ground state.", "Its volume ends 8% smaller and its cell's c ends 6% shorter than in the measured structure from which it began. The calculation leaves out thermal and zero-point expansion.", "The magnetic order is undecided, since the lowest states are too close to rank with confidence. The spins lie 8.3 Å or more apart and hardly couple, so they would be paramagnetic at all but the lowest temperatures."], "on_the_method": {"known_error": "We have no test on magnets or on crystals of molecules or on bands as narrow as its electrons' and holes', whose masses depend strongly on the functional, and whose real carriers often hop as small polarons."}}, "run_times": {"this_property": ["r²SCAN+rVV10 single point with band energies, 5 runs (73 atoms, 64 k-points, spin-polarised): from 52 s (bands at 41 k-points) to 5.8 min (bands at 320 k-points) on 16 vCPUs, summing to 13 min.", "BoltzTraP2, band interpolation and Boltzmann transport (73 atoms, 9 bands, 340 irreducible k-points): 5 s on 4 vCPUs (AMD EPYC).", "Together these used 3.4 vCPU-hours."]}}